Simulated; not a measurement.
{"formula": "Pb0.625V0.375O", "space_group": "P4/nmm", "property": "random alloy", "of": {"alloy": "Pb1-xVxO", "x": 0.375}, "method": {"name": "r²SCAN+rVV10 on a special quasirandom cell of 64 atoms, at 0 K and without the entropy of mixing", "program": "The DFT code, and icet 4.0 for the arrangement", "known_error": "We have no test on such alloys, and in our tests on eight alloys of two metals, the mixing energy missed the measured or fitted one by 17 meV per atom on average, and by 48 in Cu–Au."}, "notes": ["The cell's spins were started in the antiferromagnetic order that was found for VO. No other start was tried, so a lower state may exist, and a real alloy's spins may be disordered. The mixing energy is taken from each end member's own lowest state, which for PbO has no moments.", "In our tests on metals, r²SCAN made strong magnets' moments 14% too large on average, and gave moments to many that have no magnetic order, which can also shift a mixing energy.", "Without a U, r²SCAN's gap in a compound with moments on an open d shell can be several times too narrow, or missing.", "The distances are means over each shared site's 4 nearest atoms in the structure that is given, and leave out any bond that the cell has formed since.", "The formation energy is relative to fcc Pb, bcc V and O₂ molecules."], "caution": "Some of these results are doubtful; see the notes after them.", "structure": {"origin_choice": 2, "cell": {"a": 3.911, "c": 4.546}, "sites": [[{"Pb": 0.625, "V": 0.375}, "2c", 0.25, 0.25, 0.2053], ["O", "2a", 0.75, 0.25, 0]], "relaxed_in": "r²SCAN+rVV10", "starting_structure": "one between the relaxed PbO and VO, both begun in the structure of PbO, which is a measured one from the Crystallography Open Database"}, "values": {"mixing_energy_meV_per_atom": 21.5, "interaction_parameter_eV_per_shared_site": 0.184, "formation_energy_eV_per_atom": -1.464, "net_spin_moment_μB_per_atom": null, "mean_sizes_of_spin_moments_in_atomic_spheres_μB": {"V": 1.55}, "density_g_per_cm3": 7.87, "volume_Å3_per_atom": 17.37, "volume_above_vegards_law_percent": 2.7, "mean_lengths_of_the_given_structures_bonds_Å": {"Pb–O": 2.44, "V–O": 1.96}}, "ground_state": {"method": "r²SCAN+rVV10", "program": "dft", "energy_above_hull_meV_per_atom": 418}, "notes_on_the_results": {"notes": ["The cell didn't keep the structure that is given, since its atoms moved up to 1.7 Å from their sites, so its values are those of a distorted form.", "The cell has no gap in r²SCAN+rVV10, so HSE06 wasn't run.", "By a learned potential, VO would distort in this structure and gain 103 meV per atom. Its energy and volume leave that out, while the alloy's cell was free to distort, so the mixing energy may be too low, and the departure from Vegard's law may be the distortion's.", "Among measured and predicted phases the hull is of Pb3V2O8 (C2), PbV6O11 (P6_3mc) and Pb, and lies 396 meV per atom below the end members in this structure, from which the mixing energy is taken.", "The mixing energy takes the end members on the cell's own k-points, and would be 21.5 meV per atom with them on their usual meshes. In our tests on small cells of metals, the k-points left errors of up to 4 meV per atom in the mixing energy.", "The cell's net moment of 0.09 μB per atom doesn't count as a value, since it depends on how this one arrangement shares the atoms between the two directions of spin.", "Two V atoms in the cell lie only 2.78 Å apart, against 3.29 for the nearest two of Pb, so its values may be those of bonded pairs.", "The structure is the supercell's average, in PbO's symmetry, and the atoms lie up to 1.70 Å from its sites. A learned potential took the relaxation's first steps, and DFT finished it."]}, "run_times": {"this_property": ["r²SCAN+rVV10 single point, 2 runs (4 atoms): 2 s (72 k-points) and 3 s (96 k-points, spin-polarised) on 4 vCPUs (AMD EPYC).", "r²SCAN+rVV10 relaxation, 3 runs (4 atoms): from 3 s (108 k-points, 4 steps) to 4 s (490 k-points, 2 steps) on 4 vCPUs (AMD EPYC), summing to 11 s.", "r²SCAN+rVV10 single point with band energies, 2 runs (4 atoms, 108 k-points): 3 s (bands at 13 k-points) and 5 s (bands at 89 k-points) on 4 vCPUs (AMD EPYC).", "r²SCAN+rVV10+SOC single point with band energies (4 atoms, 72 k-points, bands at 13 k-points): 3 s on 4 vCPUs (AMD EPYC).", "The learned potential PET-OMat, first guess at the structure, which DFT may not use (4 atoms): 10 s on 4 vCPUs (AMD EPYC).", "r²SCAN+rVV10 single point, 34 runs: from 5 s (4 atoms, 384 k-points, light settings) to 21 s (4 atoms, 1,920 k-points) on 4 vCPUs (AMD EPYC), summing to 4.2 min.", "r²SCAN+rVV10 single point, 5 runs (spin-polarised): from 5 s (8 atoms, 800 k-points) to 11 min (64 atoms, 120 k-points) on 16 vCPUs (AMD EPYC), summing to 12 min.", "r²SCAN+rVV10 relaxation, 11 runs (spin-polarised): from 7 s (8 atoms, 392 k-points, 4 steps) to 7.2 min (64 atoms, 48 k-points, 5 steps) on 16 vCPUs (AMD EPYC), summing to 9.5 min.", "r²SCAN+rVV10 relaxation, 5 runs (4 atoms, spin-polarised): from 8 s (256 k-points, 2 steps) to 20 s (720 k-points, 7 steps) on 4 vCPUs (AMD EPYC), summing to 74 s.", "r²SCAN+rVV10 single point with band energies, 5 runs (spin-polarised): from 9 s (8 atoms, 800 k-points, bands at 205 k-points) to 15 min (64 atoms, 120 k-points, bands at 157 k-points) on 16 vCPUs (AMD EPYC), summing to 51 min.", "The learned potential PET-OMat, relaxations of the shaken end members, with the choice of their supercell (64 atoms): 2.8 min on 4 vCPUs (AMD EPYC).", "icet and the learned potential PET-OMat, search for a special quasirandom structure, and its relaxation to start DFT from (64 atoms): 2.4 min on 4 vCPUs (AMD EPYC).", "r²SCAN+rVV10 relaxation, unconverged, 7 runs (64 atoms, 48 k-points, spin-polarised): from 13 min to 20 min (both of those: 7 steps) on 16 vCPUs (AMD EPYC), summing to 1.8 h.", "Together these used 50 vCPU-hours.", "Of these, the runs added for a random alloy's supercell (methods run: r²SCAN+rVV10, a learned potential) used 50 vCPU-hours.", "A calculation may also rest on runs that weren't added for it.", "Its runs, timed or not, include those on its pure end members."]}}